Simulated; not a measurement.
{"formula": "BaGe4O9", "space_group": "P321", "property": "dielectric response", "method": {"name": "r²SCAN perturbation theory, at 0 K", "program": "dft", "known_error": "In our tests against measurements, in r²SCAN, electronic permittivities of main-group and closed-shell compounds were typically 4% too high (65 crystals), and static ones under 20 were 4% off (85, mostly measured at room temperature)."}, "notes": ["The indices and the reflectance, at normal incidence, hold well below the gap and above the vibrations, and the polarisability is by Clausius and Mossotti's relation. A single permittivity is a mean over directions, and the single index and the reflectance follow from the mean electronic permittivity. The principal indices are listed lowest first, and the birefringence is their spread.", "Tensors have x along a and y in the plane of a and b, and a Born tensor is that of the atom at its site's listed position, with a row for each direction of the field. An element's sites are numbered in the structure's order.", "The listed frequencies are harmonic, at Γ and transverse, with each degenerate set given once. Stability away from Γ wasn't calculated.", "The static permittivity is for a cell that keeps its shape, so it leaves out any part from a piezoelectric strain.", "The remaining notes are on the crystal's structure and ground state.", "The gap in r²SCAN is typically 20 to 30% too narrow, by our tests."], "structure": {"cell": {"a": 11.649, "c": 4.755}, "sites": [["Ba", "3e", 0.332, 0, 0], ["Ge", "1a", 0, 0, 0], ["Ge", "2d", "1/3", "2/3", 0.1011], ["Ge", "3f", 0.821, 0, 0.5], ["Ge", "6g", 0.1498, 0.6625, 0.5916], ["O", "3f", 0.5179, 0, 0.5], ["O", "6g", 0.0636, 0.1519, 0.2352], ["O", "6g", 0.1115, 0.7868, 0.6916], ["O", "6g", 0.182, 0.5885, 0.8753], ["O", "6g", 0.2501, 0.5137, 0.3256]], "relaxed_in": "r²SCAN", "starting_structure": "a calculated one from the Materials Project"}, "values": {"static_permittivity": 10.5, "electronic_permittivity": 3.24, "ionic_permittivity": 7.28, "refractive_index": 1.8, "principal_refractive_indices": [1.786, 1.807, 1.807], "birefringence": 0.02, "reflectance_below_the_gap": 0.082, "electronic_polarisability_Å3_per_formula_unit": 19.0, "static_permittivity_tensor": [[9.79, 0, 0], [0, 9.79, 0], [0, 0, 12.0]], "electronic_permittivity_tensor": [[3.26, 0, 0], [0, 3.26, 0], [0, 0, 3.19]], "born_charges_e": [{"site": "Ba", "mean": 2.8, "tensor": [[3.19, 0, 0], [0, 2.89, 0.04], [0, 0.22, 2.33]]}, {"site": "Ge1", "mean": 4.04, "tensor": [[3.62, 0, 0], [0, 3.62, 0], [0, 0, 4.89]]}, {"site": "Ge2", "mean": 4.04, "tensor": [[3.65, -0.08, 0], [0.08, 3.65, 0], [0, 0, 4.84]]}, {"site": "Ge3", "mean": 3.45, "tensor": [[4.05, 0, 0], [0, 3.12, -0.38], [0, 0.27, 3.18]]}, {"site": "Ge4", "mean": 3.4, "tensor": [[3.94, 0.07, -0.04], [-0.13, 3.25, 0.05], [0.06, -0.34, 3.02]]}, {"site": "O1", "mean": -1.85, "tensor": [[-1.5, 0, 0], [0, -2.77, 0.4], [0, 0.39, -1.28]]}, {"site": "O2", "mean": -1.94, "tensor": [[-1.76, -0.14, -0.43], [-0.09, -1.96, -0.4], [-0.4, -0.33, -2.09]]}, {"site": "O3", "mean": -1.86, "tensor": [[-2.48, 0.62, -0.35], [0.65, -1.81, -0.11], [-0.18, -0.15, -1.28]]}, {"site": "O4", "mean": -1.94, "tensor": [[-1.98, -0.08, -0.62], [-0.1, -1.72, 0.13], [-0.55, 0.22, -2.13]]}, {"site": "O5", "mean": -1.88, "tensor": [[-1.68, 0.19, -0.41], [0.22, -1.92, 0.43], [-0.4, 0.36, -2.06]]}], "infrared_active_frequencies_cm-1": [52, 54, 73, 77, 89, 94, 107, 118, 121, 134, 143, 153, 160, 172, 173, 181, 191, 198, 199, 209, 217, 220, 245, 250, 258, 285, 297, 306, 318, 337, 344, 349, 350, 352, 375, 378, 445, 476, 480, 497, 512, 526, 527, 532, 543, 545, 559, 560, 616, 705, 723, 730, 740, 769, 783, 800, 804, 808, 830, 844, 855, 891, 901], "permittivity_that_each_adds": [0.19, 1.25, 0.01, 0.01, 0.02, 0.23, 0.73, 0.04, 0.14, 0.0, 0.08, 0.15, 0.06, 0.08, 0.04, 0.3, 0.02, 0.08, 0.25, 0.0, 0.25, 0.44, 0.14, 0.0, 0.32, 0.54, 0.0, 0.01, 0.01, 0.06, 0.21, 0.18, 0.08, 0.02, 0.0, 0.0, 0.01, 0.0, 0.01, 0.07, 0.02, 0.01, 0.01, 0.04, 0.02, 0.03, 0.43, 0.0, 0.04, 0.09, 0.1, 0.23, 0.12, 0.0, 0.01, 0.05, 0.01, 0.01, 0.01, 0.01, 0.0, 0.01, 0.0], "other_optical_frequencies_cm-1": [84, 89, 128, 167, 203, 259, 288, 344, 389, 418, 517, 539, 545, 553, 571, 767, 807, 854, 865], "highest_polar_longitudinal_frequency_cm-1": 901}, "measured": ["Measured: refractive index 1.783 (at 589 nm, along c, polarizing microscope)."], "ground_state": {"method": "r²SCAN", "program": "dft", "energy_above_hull_meV_per_atom": 0, "magnetic_order": "none"}, "notes_on_the_results": {"notes": ["Of the 7.28 that the ions add to the mean permittivity, 1.25 comes from the vibration at 54 cm⁻¹ (kinetic energy 66% Ba, 21% Ge and 14% O) and 0.73 from that at 107 cm⁻¹ (60% Ba, 25% Ge and 15% O). The lowest vibration that adds 0.1 or more is at 52 cm⁻¹ (98% Ba), and adds 0.19. The polar vibrations' mean frequency, weighted by what each adds and taken over inverse squares, is 103 cm⁻¹.", "The lowest optical vibration's kinetic energy is 98% Ba, and the highest one's 94% O.", "The remaining notes are on the crystal's structure and ground state.", "The crystal's relaxation began in space group P3 with 42 atoms in the primitive cell, and ended within 0.03 Å of the higher symmetry of space group P321."]}, "run_times": {"this_property": ["r²SCAN DFPT Γ-point phonons, permittivity and Born charges with their ground state (42 atoms, 20 k-points, further k-points of its own for the field's response): 5.1 min on 16 vCPUs (AMD EPYC)."]}}